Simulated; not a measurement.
{"molecule": "ZrHF3", "what": "The cross section and rate for the ionisation of trifluorohydridozirconium by electrons, with its polarisability, in the gas", "formula": "HF3Zr", "about": "Each species is calculated as one molecule in vacuum, in its lowest form found. Molecules are chosen to fill series, and some have never been made.", "series": ["The ions of MHF3, in the gas", "The ions of ZrF3X, in the gas", "The ions of ZrHX3, in the gas", "The ions of ZrH₄₋ₙFₙ, in the gas", "The ions of ZrHFₙ, in the gas"], "method": {"structure": "The lowest form found of the neutral, a singlet, from starts that the learned potential OrbMol-v2 proposed. It was relaxed in ωB97X-D3(BJ), in PySCF.", "cross_section": "The binary-encounter-Bethe (BEB) model of Kim and Rudd (Phys. Rev. A 50, 3954), a formula with no fitted constant, on the binding and kinetic energies of Hartree–Fock orbitals from PySCF 2.15.1. Those are in def2-TZVP. The level with the largest share (100%) of the orbital that ωB97X-D3(BJ)'s ion lacks is moved to ωB97M-V's vertical ionisation energy, as is any that lies above that, and the others keep Hartree–Fock's energies, which are often too deep. The rates depend strongly on those levels, so they're rougher than the peak. It's the total over all the ions that a collision gives, but leaves out excitation followed by autoionisation. Orbitals of like energies are listed together. Atoms beyond Ne have that basis uncontracted, and SBKJC core potentials, after Huo and Kim (Chem. Phys. Lett. 319, 576). Ionisation from those cores is left out.", "on_G₀W₀'s_levels": "The same sum, on ωB97X-D3(BJ)'s orbitals in that basis, with their binding energies from PySCF's G₀W₀ (density-fitted, by analytic continuation), and with no level moved. Each estimates a band of the photoelectron spectrum, without spin–orbit coupling, though beyond about 20 eV a real band often breaks up into satellites. Levels that DFT puts deeper than 40 eV only keep DFT's energies, and are marked so. A level's make-up is Löwdin's, in the free atoms' orbitals.", "dipole_and_polarisability": "ωB97M-V without its VV10 term, in PySCF, with all electrons in x2c-TZVPPall and diffuse functions. The polarisability is the electronic part alone, from the dipole in small static fields."}, "checks_against_measurements": ["On 1 measured peak cross section of a transition metal's compound, BEB on Hartree–Fock's levels is off by 0.30 Å² (2.0%), but that is too few to judge. BEB on G₀W₀'s levels is off by 9.7%.", "The rates, and the cross sections away from the peak, aren't checked.", "On 23 measured first photoelectron bands of transition metals' compounds (mostly closed shells), G₀W₀ is off by a mean of 0.25 eV (2.6%) and at most 0.7 eV, which passes the limit of 5% that was set beforehand. Their deeper levels aren't checked.", "On 16 measured polarisabilities (of hydrides, halides, three metallocenes and OsO4), ωB97M-V is off by a mean of 0.31 Å³ (3.6%), which passes the limit of 6% that was set beforehand, as do its trends. It had no case like this one, so this counts as unchecked."], "vertical_ionisation_energy_eV": {"ωB97M-V": 11.83, "PBE0-D3(BJ)": 11.57, "r²SCAN-D4": 11.42, "B2GP-PLYP-D3(BJ)": 11.61, "CCSD(T)": 11.71}, "Hartree–Fock_orbitals_[binding_eV,kinetic_eV,electrons]": [[12.5, 18.5, 2, "moved to the ionisation energy"], [17.5, 83.1, 8], [18.1, 78.8, 4], [18.7, 79.8, 6], [40.2, 87.4, 4], [41.7, 88.9, 2], [44.4, 58.9, 2], [46.0, 61.4, 4], [71.2, 27.8, 2], [715.4, 1013.4, 6]], "BEB_cross_section_Å²": {"12 eV": 0.0191, "15 eV": 0.368, "20 eV": 1.17, "30 eV": 3.21, "50 eV": 5.25, "70 eV": 6.15, "100 eV": 6.55, "200 eV": 5.96, "500 eV": 3.92, "1000 eV": 2.49}, "its_peak": {"eV": 109, "Å²": 6.57}, "BEB_rate_coefficient_for_Maxwellian_electrons_m³_per_s": {"kT = 2 eV": {"value": 4.9e-17, "with_the_methods'_highest_and_lowest_ionisation_energies": [4.9e-17, 6.3e-17]}, "kT = 3 eV": {"value": 5.3e-16, "with_the_methods'_highest_and_lowest_ionisation_energies": [5.3e-16, 6.3e-16]}, "kT = 5 eV": {"value": 4.6e-15, "with_the_methods'_highest_and_lowest_ionisation_energies": [4.6e-15, 5e-15]}, "kT = 10 eV": {"value": 3.1e-14, "with_the_methods'_highest_and_lowest_ionisation_energies": [3.1e-14, 3.2e-14]}}, "on_G₀W₀'s_levels": {"G₀W₀_levels_[binding_eV,kinetic_eV,electrons,make-up]": [[11.7, 19.7, 2, "63% H 1s, 21% Zr 4d"], [15.3, 84.8, 8, "98% F 2p"], [15.9, 78.9, 4, "88% F 2p"], [16.4, 79.5, 6, "86% F 2p"], [35.5, 101.5, 4, "76% F 2s"], [36.3, 105.0, 2, "85% F 2s"], [39.5, 43.9, 2, "91% Zr 4p"], [40.4, 48.6, 4, "79% Zr 4p", "DFT's"], [62.7, 27.8, 2, "97% Zr 4s", "DFT's"], [673.9, 1012.9, 6, "100% F 1s", "DFT's"]], "BEB_cross_section_Å²": {"12 eV": 0.037, "15 eV": 0.389, "20 eV": 1.81, "30 eV": 4.17, "50 eV": 6.5, "70 eV": 7.47, "100 eV": 7.84, "200 eV": 7.0, "500 eV": 4.54, "1000 eV": 2.87}, "its_peak": {"eV": 103, "Å²": 7.85}, "BEB_rate_coefficient_for_Maxwellian_electrons_m³_per_s": {"kT = 2 eV": 6.4e-17, "kT = 3 eV": 7.3e-16, "kT = 5 eV": 6.3e-15, "kT = 10 eV": 4e-14}, "agreement": "Its first level, at 11.67 eV, is 1% below ωB97M-V's vertical ionisation energy. Its peak is 19% above that on Hartree–Fock's levels, and its rate at kT = 3 eV is 37% above theirs."}, "in_ωB97M-V": {"dipole_moment_D": 0.01, "mean_polarisability_Å³": 5.85}, "atoms_in_ωB97X-D3(BJ)_Å": "Zr 0.000 0.000 0.000; H 0.377 -1.719 -0.556; F -1.878 0.112 0.235; F 0.606 1.173 -1.360; F 0.926 0.279 1.630", "run_times": ["ωB97X-D3(BJ) relaxations of a neutral species, with its vibrations, and its single points in four functionals and with spin–orbit coupling, and its ions at that structure, its Hartree–Fock orbitals and its dipole in small fields, in PySCF (5 atoms): 387 s on 4 vCPUs (AMD EPYC).", "ωB97X-D3(BJ) single points of a neutral and its cation, with the neutral's Hartree–Fock orbitals and G0W0 levels, in PySCF (5 atoms): 20 s on 4 vCPUs (Intel Xeon)."]}